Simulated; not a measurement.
{"formula": "LiTaO3", "space_group": "R3c", "property": "relaxed structure and ground state", "method": {"name": "PBEsol", "program": "dft", "in_general": "The crystal is relaxed with density functional theory in a plane-wave PAW code, using PBEsol, a GGA functional, with spin. DFT starts from a learned potential's guess (PET-MAD or PET-OMat) where that lies near the starting structure, and from the starting structure too where the guess goes far. A few collinear magnetic orders are tried wherever a moment survives, and the relaxation keeps the starting symmetry unless such an order lowers it. All this is at 0 K, for perfectly ordered crystals, without zero-point energy, spin–orbit coupling, a Hubbard U or long-range dispersion forces."}, "structure": {"cell": {"a": 5.14, "c": 13.772}, "sites": [["Li", "6a", 0, 0, 0], ["Ta", "6a", 0, 0, 0.217], ["O", "18b", 0.0482, 0.3439, 0.2866]], "relaxed_in": "PBEsol", "starting_structure": "a measured one from the Crystallography Open Database", "before_relaxation": {"space_group": "R3c", "cell": {"a": 5.154, "c": 13.783}, "sites": [["Li", "6a", 0, 0, 0], ["Ta", "6a", 0, 0, 0.2201], ["O", "18b", 0.0495, 0.3434, 0.289]]}}, "values": {"volume_Å3_per_atom": 10.5, "density_g_per_cm3": 7.46, "formation_energy_eV_per_atom": -2.763, "band_gap_eV": 3.79, "least_direct_gap_eV": 3.82, "magnetic_order": "none"}, "measured": ["Measured at 293 K: a = 5.154 Å and c = 13.783 Å (Hsu et al., Acta Crystallographica B, 1997; COD 2101846). The relaxed volume is 0.6% smaller. In the measured cell, the relaxed fractional coordinates put every atom within 0.03 Å of its measured place."], "notes_on_the_results": {"notes": ["Relaxed LiTaO₃: space group R3c, 10 atoms in the primitive cell, 10.50 Å³ per atom, 7.46 g/cm³", "Neighbours: Li has 6 O (3 at 2.04 and 3 at 2.28 Å) [LiO₆ octahedron, uneven bonds, angles 73 to 111°]. Ta has 6 O (3 at 1.92 and 3 at 2.06 Å) [TaO₆ octahedron, angles 83 to 97°]. O has 2 Ta at 1.92 and 2.06 Å and 2 Li at 2.04 and 2.28 Å. The shortest Li–Ta distance is 2.99 Å, Li–Li 3.75 Å and Ta–Ta 3.75 Å.", "Formation energy: −2.763 eV per atom, from bcc Li (space group Im-3m), bcc Ta (space group Im-3m) and O₂ molecules.", "Magnetism: no moments survive from a start with parallel spins.", "Band gap (PBEsol): 3.79 eV, indirect, from a point near k = (0.01, 0.03, 0.47) to Γ. At their nearest, the two edges' k-points lie 0.22 Å⁻¹ apart. The least direct gap is 3.82 eV, at Γ. Here k is in the reciprocal axes of the conventional cell."]}, "run_times": {"this_calculation": ["PBEsol single point, 2 runs (10 atoms): 4 s (108 k-points, spin-polarised) and 6 s (432 k-points) on 4 vCPUs (AMD EPYC).", "PBEsol relaxation (10 atoms, 108 k-points, 7 steps): 5 s on 4 vCPUs (AMD EPYC).", "PBEsol single point with band energies, 3 runs (10 atoms, 108 k-points): from 4 s (bands at 10 k-points) to 6 s (bands at 66 k-points) on 4 vCPUs (AMD EPYC), summing to 14 s.", "Together these used 1.9 vCPU-minutes."]}}